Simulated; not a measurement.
{"formula": "FeS2", "space_group": "Pa-3", "property": "relaxed structure and ground state", "method": {"name": "PBE", "program": "dft", "in_general": "The crystal is relaxed with density functional theory in a plane-wave PAW code, using PBE, a GGA functional, with spin. DFT starts from a learned potential's guess (PET-MAD or PET-OMat) where that lies near the starting structure, and from the starting structure too where the guess goes far. A few collinear magnetic orders are tried wherever a moment survives, and the relaxation keeps the starting symmetry unless such an order lowers it. All this is at 0 K, for perfectly ordered crystals, without zero-point energy, spin–orbit coupling, a Hubbard U or long-range dispersion forces."}, "values": {"volume_Å3_per_atom": 13.15, "density_g_per_cm3": 5.05, "formation_energy_eV_per_atom": -0.525, "band_gap_eV": 0.38, "least_direct_gap_eV": 0.44, "magnetic_order": "none"}, "structure": {"cell": {"a": 5.403}, "sites": [["Fe", "4a", 0, 0, 0], ["S", "8c", 0.3826, 0.3826, 0.3826]], "relaxed_in": "PBE", "starting_structure": "a measured one from the Crystallography Open Database", "before_relaxation": {"space_group": "Pa-3", "cell": {"a": 5.418}, "sites": [["Fe", "4a", 0, 0, 0], ["S", "8c", 0.3848, 0.3848, 0.3848]]}}, "measured": ["Measured at 295 K: a = 5.418 Å (Zuñiga-Puelles et al., Dalton Transactions, 2019; COD 7700358). The relaxed volume is 0.8% smaller. In the measured cell, the relaxed fractional coordinates put every atom within 0.03 Å of its measured place."], "notes_on_the_results": {"notes": ["Relaxed FeS₂: space group Pa-3, 12 atoms in the primitive cell, 13.15 Å³ per atom, 5.05 g/cm³", "Neighbours: Fe has 6 S at 2.25 Å [FeS₆ octahedron, angles 85 to 95°]. S has 1 S at 2.20 Å and 3 Fe at 2.25 Å. The shortest Fe–Fe distance is 3.82 Å.", "Formation energy: −0.525 eV per atom, from ferromagnetic bcc Fe (space group Im-3m) and orthorhombic S₈ (space group Fddd).", "Magnetism: no moments. No lower state came from starting with parallel or opposed spins.", "Band gap (PBE): 0.38 eV, indirect, from a point near k = (0.43, 0, 0) to Γ. The least direct gap is 0.44 eV, at Γ. Here k is in the reciprocal axes of the conventional cell."]}, "run_times": {"this_calculation": ["PBE single point, 8 runs (12 atoms): from 2 s (5×5×5 k-mesh, light settings) to 46 s (250 k-points, spin-polarised, light settings) on 4 vCPUs (Intel Xeon), summing to 2.4 min.", "PBE single point, 4 runs (spin-polarised, light settings): from 23 s (24 atoms, 5×5×5 k-mesh) to 59 s (24 atoms, 128 k-points) on 16 vCPUs (Intel Xeon), summing to 3.0 min.", "PBE relaxation (12 atoms, 128 k-points, 5 steps): 12 s on 4 vCPUs (Intel Xeon).", "PBE single point with band energies, 2 runs (12 atoms, 128 k-points): 14 s (bands at 28 k-points) and 17 s (bands at 59 k-points) on 4 vCPUs (Intel Xeon).", "Together these used 60 vCPU-minutes."]}}